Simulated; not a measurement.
{"formula": "In2Te2Se", "space_group": "I4_1md", "property": "infrared spectrum", "method": {"name": "r²SCAN+rVV10, from the harmonic vibrations at Γ and the Born charges, with the response to a field in r²SCAN", "program": "dft", "known_error": "In our tests of r²SCAN on 200 measured infrared and Raman lines of 41 crystals, half of the frequencies were within 1.6% and nine in ten within 7%, soft ones worst, but no intensity was compared with a measurement."}, "notes": ["By symmetry, the optical modes are 5B1 + 2B2, seen in Raman spectra alone; 4A1 + 7E, seen in both Raman and infrared spectra; and 2A2, seen in neither.", "Only a few kinds of bond are examined in naming a mode's motion, so it may also stretch others.", "The lines are at their harmonic, transverse frequencies. Stability away from Γ wasn't calculated. Intensities are areas, averaged over directions and for a mole of the formula as it's written. A relative one has the largest as 100, and is null where symmetry forbids the line. Brackets give the direction of the field that is absorbed. Only the main shares of the kinetic energy are given.", "The values leave out spin–orbit coupling.", "The remaining notes are on the crystal's structure and ground state.", "The gap in r²SCAN+rVV10 is typically 20 to 30% too narrow, by our tests.", "With spin–orbit coupling a gap in r²SCAN+rVV10 is usually too narrow, so it needn't be nearer the real one than the gap without."], "caution": "Some of these results are doubtful; see the notes after them.", "values": {"infrared_active_lines": 11, "strongest_line_cm-1": 223, "its_intensity_km_per_mol": 197, "total_intensity_km_per_mol": 644, "highest_polar_longitudinal_frequency_cm-1": 234, "lines": [{"frequency_cm-1": 26, "symmetry": "B2", "relative_intensity": null, "raman_active": true, "kinetic_energy": "Te 56%, In 44%"}, {"frequency_cm-1": 30, "symmetry": "E (⊥ c)", "relative_intensity": 0, "raman_active": true, "kinetic_energy": "Se 53%, In 26%, Te 21%"}, {"frequency_cm-1": 37, "symmetry": "E (⊥ c)", "relative_intensity": 4, "raman_active": true, "kinetic_energy": "In 38%, Se 35%, Te 27%"}, {"frequency_cm-1": 52, "symmetry": "E (⊥ c)", "relative_intensity": 0, "raman_active": true, "kinetic_energy": "Te 53%, In 27%, Se 19%"}, {"frequency_cm-1": 52, "symmetry": "A2", "relative_intensity": null, "raman_active": false, "kinetic_energy": "In 53%, Te 47%"}, {"frequency_cm-1": 52, "symmetry": "B1", "relative_intensity": null, "raman_active": true, "kinetic_energy": "In 39%, Se 32%, Te 28%"}, {"frequency_cm-1": 83, "symmetry": "A1 (∥ c)", "relative_intensity": 10, "raman_active": true, "kinetic_energy": "In 48%, Te 33%, Se 19%"}, {"frequency_cm-1": 110, "symmetry": "B1", "relative_intensity": null, "raman_active": true, "kinetic_energy": "Te 57%, In 34%"}, {"frequency_cm-1": 124, "symmetry": "B2", "relative_intensity": null, "raman_active": true, "kinetic_energy": "In 56%, Te 44%"}, {"frequency_cm-1": 128, "symmetry": "A2", "relative_intensity": null, "raman_active": false, "kinetic_energy": "Te 53%, In 47%"}, {"frequency_cm-1": 129, "symmetry": "E (⊥ c)", "relative_intensity": 74, "raman_active": true, "kinetic_energy": "Te 54%, In 40%"}, {"frequency_cm-1": 137, "symmetry": "A1 (∥ c)", "relative_intensity": 5, "raman_active": true, "kinetic_energy": "Te 56%, Se 36%"}, {"frequency_cm-1": 149, "symmetry": "E (⊥ c)", "relative_intensity": 51, "raman_active": true, "kinetic_energy": "Te 60%, In 30%"}, {"frequency_cm-1": 149, "symmetry": "B1", "relative_intensity": null, "raman_active": true, "kinetic_energy": "Te 74%, Se 24%"}, {"frequency_cm-1": 156, "symmetry": "A1 (∥ c)", "relative_intensity": 59, "raman_active": true, "kinetic_energy": "Te 59%, In 40%"}, {"frequency_cm-1": 163, "symmetry": "E (⊥ c)", "relative_intensity": 4, "raman_active": true, "kinetic_energy": "In 59%, Te 38%"}, {"frequency_cm-1": 170, "symmetry": "B1", "relative_intensity": null, "raman_active": true, "kinetic_energy": "In 67%, Te 32%"}, {"frequency_cm-1": 219, "symmetry": "B1", "relative_intensity": null, "raman_active": true, "kinetic_energy": "In 57%, Se 34%", "motion": "stretches In–Se"}, {"frequency_cm-1": 223, "symmetry": "E (⊥ c)", "relative_intensity": 100, "raman_active": true, "kinetic_energy": "Se 58%, In 40%", "motion": "stretches In–Se"}, {"frequency_cm-1": 225, "symmetry": "A1 (∥ c)", "relative_intensity": 19, "raman_active": true, "kinetic_energy": "In 64%, Se 30%", "motion": "stretches In–Se"}]}, "structure": {"cell": {"a": 7.917, "c": 12.769}, "sites": [["In", "8b", 0, 0.2413, 0], ["Te", "8b", 0, 0.2371, 0.2191], ["Se", "4a", 0, 0, 0.6315]], "relaxed_in": "r²SCAN+rVV10", "starting_structure": "a calculated one from the Alexandria database"}, "ground_state": {"method": "r²SCAN+rVV10", "program": "dft", "energy_above_hull_meV_per_atom": 83, "magnetic_order": "none"}, "notes_on_the_results": {"notes": ["The Born charges, as means over directions and each element's atoms, are 2.51 for In, −1.67 for Te and −1.68 for Se. A line's dipole needn't follow from the mean Born charges, since their principal values run from 1.71 to 3.66 for In, from −2.30 to −0.93 for Te and from −3.06 to −0.71 for Se.", "In this method a strain lowers the structure's energy, so it is mechanically unstable, and these values are for it undistorted."]}, "run_times": {"this_property": ["r²SCAN+rVV10 finite-difference Γ-point phonons with their ground state (10 atoms, 75 k-points): 1.8 min on 16 vCPUs (AMD EPYC).", "r²SCAN DFPT permittivity and Born charges with their ground state (10 atoms, 75 k-points, further k-points of its own for the field's response): 55 s on 16 vCPUs (AMD EPYC).", "Together these used 43 vCPU-minutes."]}}